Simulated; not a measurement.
{"formula": "C", "space_group": "Fd-3m", "property": "point defect", "of": {"defect": "N on C's site"}, "method": {"name": "HSE06 supercell at one k-point, with the atoms relaxed from where r²SCAN left them after a search in PBEsol, and corrected for its size, with r²SCAN's changes of energy in a larger supercell of 280 atoms", "program": "VASP 6.6.1, with our DFT code for the band gap and the permittivities, and pydefect 0.10.1 for the correction", "known_error": "Twenty donors' levels were 0.13 eV from measured ones on average, but the eight deeper than 0.1 eV were 0.3 off and the worst 1.2; those tests had no larger supercell and no relaxation in the hybrid."}, "notes": ["Charges from +1 to −1 were calculated, in a supercell of 128 atoms whose images lie 10.1 Å apart. There, at one mean-value k-point, away from Γ, VASP relaxed eight defect structures with PBEsol, and then, with r²SCAN, the best at each charge that the defect held. A relaxation stops, often at its first step in the second functional, once it is predicted to gain under 4 meV more in the first or 8 meV in the second, and that gain is counted. One that runs out of steps may have up to 50 meV left. The size correction (after Kumagai and Oba) uses a static permittivity of 5.8.", "Only the nearest neighbours are listed, so longer bonds may be left out.", "The remaining notes are on the crystal's structure and ground state.", "A real form can lie above another if it is made at high pressure or temperature. DFT can also misrank two forms, as r²SCAN puts rutile above anatase, and hcp Co above bcc.", "The gap in r²SCAN is typically 20 to 30% too narrow, by our tests."], "caution": "Some of these results are doubtful; see the notes after them.", "structure": {"origin_choice": 2, "cell": {"a": 3.56}, "sites": [["C", "8a", 0.125, 0.125, 0.125]], "relaxed_in": "r²SCAN", "starting_structure": "a measured one from the Crystallography Open Database"}, "values": {"host_band_gap_eV": 5.3, "stable_charges": [1, 0, -1], "transition_levels": [{"charges": "+1/0", "above_valence_band_eV": 3.48, "below_conduction_band_eV": 1.82}, {"charges": "0/-1", "above_valence_band_eV": 4.59, "below_conduction_band_eV": 0.72}], "capture_of_a_carrier": {"charge_before": 0, "captures": "hole", "zero_phonon_line_eV": 3.48, "relaxation_energy_eV": 1.36, "mean_phonon_energy_meV": 72, "huang_rhys_factor": 18.7, "classical_barrier_to_nonradiative_capture_eV": 0.83, "emission_peak_if_radiative_eV": 2.12, "emission_width_at_300_K_eV": 0.78}}, "measured": ["Measured on C (diamond, Fd-3m): defect level below the conduction band 1.7 eV (for N, donor).", "Measured on C (diamond, Fd-3m): defect level below the conduction band 2.2 eV (for N, donor, substitutional, optical ionization energy, approximate, optical absorption).", "Measured on C (diamond, Fd-3m): defect level below the conduction band 1.7 eV (for N, deep donor).", "Measured on C (diamond, Fd-3m): defect level below the conduction band 1.7 eV (for N, donor, deep level)."], "ground_state": {"method": "r²SCAN", "program": "our DFT code", "energy_above_hull_meV_per_atom": 113, "magnetic_order": "none"}, "notes_on_the_results": {"notes": ["VASP then relaxed the perfect cell and three of the defect's structures in HSE06, on the same lattice. The perfect cell's atoms hardly moved. The valence-band top is the perfect cell's highest level, moved by r²SCAN's step from its k-point to the true top, and the gap of 5.3 eV is HSE06's by our DFT code.", "With r²SCAN, VASP also relaxed the states that are stable or nearly so in a larger supercell, of 280 atoms whose images lie 12.8 Å apart, and corrected them likewise. That changed their energies by −0.02 eV at +1, −0.02 eV at 0 and −0.11 eV at −1. HSE06 wasn't run in that cell, and its energies at those charges are given the same changes.", "As the Fermi level rises through the gap, the defect's charge goes from +1 to 0, then −1. (+1/0) lies 3.48 eV above the valence-band top and 1.82 eV below the conduction-band bottom. (0/−1) lies 4.59 eV above the valence-band top and 0.72 eV below the conduction-band bottom.", "Counting from the valence-band top, the study from r²SCAN's energies, in the same gap, has (+1/0) at 3.38 eV; (0/−1) at 4.60 eV.", "At a charge of +1, it has 4 C at 1.55 Å, where C had 4 C at 1.54 Å. At a charge of 0, with one unpaired electron and 53% of the atoms' spin on one C, it has 3 C at 1.47 Å, where C had 4 C at 1.54 Å. At a charge of −1, it has 3 C at 1.44 Å, where C had 4 C at 1.54 Å, and lies 0.4 Å off the site.", "The defect's own relaxation in HSE06 gained 0.00 eV at +1, 0.01 eV at 0 and 0.01 eV at −1.", "At a charge of 0 the defect can capture a hole from the valence-band top, which frees 3.48 eV. The atoms then move, by 1.4 amu^½ Å in mass-weighted distance, and give 1.36 eV to phonons, so the emission peaks at 2.12 eV. By the forces that set off that motion, the phonons' mean energy is 72 meV, and so the Huang–Rhys factor is 19. That makes the band 0.74 eV wide at half its height in the cold, and 0.78 eV at 300 K. The two states' parabolas cross 0.83 eV up, which is the classical barrier to capture without light. Any error in HSE06's gap passes into these energies. Stiff modes rule the phonons' mean energy, so the Huang–Rhys factor is a lower bound. In our one test, HSE06 put the emission of C in GaN 0.6 eV too low.", "HSE06 often makes so wide a gap too narrow, by a few tenths of an eV or, in the widest, by over 2 eV, so levels may lie further from one edge or both than is given, and one just inside the true gap may be missed.", "The remaining notes are on the crystal's structure and ground state.", "Another structure of this formula, a measured one (COD 1200018) in space group R-3m, whose strongest bonds, judged by their lengths, form layers, lies 113 meV per atom below the crystal."]}, "run_times": {"this_property": ["Our DFT code, r²SCAN single point (2 atoms, 9×9×9 k-mesh): 3 s on 4 vCPUs (AMD EPYC).", "Our DFT code, HSE06 single point with band energies (2 atoms, 432 k-points, bands at 2 k-points): 3 s on 16 vCPUs (Intel Xeon).", "Our DFT code, r²SCAN single point with band energies (2 atoms, 12×12×12 k-mesh, bands at 4 k-points): 2 s on 4 vCPUs (AMD EPYC).", "Our DFT code, r²SCAN DFPT Γ-point phonons, permittivity and Born charges with their ground state (2 atoms, 9×9×9 k-mesh, 9×9×9 k-mesh for the density and further k-points of its own for the field's response): 4 s on 4 vCPUs (AMD EPYC).", "pydefect, finite-size charge corrections, 13 runs: 2 to 3 s each on 4 vCPUs (AMD EPYC), summing to 30 s.", "Its runs, timed or not, include those on the perfect crystal, and the semilocal search for the defect's structures."]}}